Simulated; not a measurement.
{"formula": "Cs2SrP2O6", "space_group": "R-3m", "property": "relaxed structure and formation energy", "method": {"name": "r²SCAN", "program": "dft", "known_error": "On oxides and halides in our tests, it missed measured formation enthalpies by 0.07 eV per atom and volumes by 1% on average. Its competing phases and elements may have used any of our builds. Put on one zero, their energies agreed within 0.13 meV per atom in nine of ten, but about one magnetic run in fifty ended in another state."}, "notes": ["A learned potential took the relaxation's first steps, and DFT finished it. No distortion of lower symmetry was looked for, except any that an order of spins or orbitals brings, so the crystal may be unstable against one.", "The hull is built from a list of measured and predicted phases of these elements, in the same method. Most of those were relaxed by a learned potential and then loosely by DFT, which in a few left the potential's cell as it was.", "The formation energy is relative to bcc Cs, fcc Sr (ferromagnetic in r²SCAN, unlike the real metal; the moments lower that metal by about 8 meV per Sr atom), black P (measured enthalpies usually start from red P or else from white P, which lies higher) and O₂ molecules.", "Our list of phases has no other structure of this formula, so none was compared.", "The gap in r²SCAN is typically 20 to 30% too narrow, by our tests."], "structure": {"cell": {"a": 6.184, "c": 17.592}, "sites": [["Cs", "6c", 0, 0, 0.2292], ["Sr", "3a", 0, 0, 0], ["P", "6c", 0, 0, 0.4373], ["O", "18h", 0.1375, 0.8625, 0.5877]], "relaxed_in": "r²SCAN", "before_relaxation": {"source": "a calculated one from the Alexandria database", "space_group": "R-3m", "cell": {"a": 6.231, "c": 17.908}, "sites": [["Cs", "6c", 0, 0, 0.2291], ["Sr", "3a", 0, 0, 0], ["P", "6c", 0, 0, 0.4377], ["O", "18h", 0.1377, 0.8623, 0.5871]]}}, "values": {"formation_energy_eV_per_atom": -2.628, "energy_above_hull_meV_per_atom": 0, "cohesive_energy_eV_per_atom": 5.08, "band_gap_eV": 5.57, "gap_is_direct": false, "least_direct_gap_eV": 6.11, "density_g_per_cm3": 4.37, "volume_Å3_per_atom": 17.65, "magnetic_order": "none", "dimensions_of_bonding": 3, "is_polar": false, "nearest_neighbours_Å": {"P–O": 1.54, "Sr–O": 2.52, "Cs–O": 3.14}, "neighbours": {"Cs": "12 O (6 at 3.14, 3 at 3.38 and 3 at 3.54 Å) [distorted CsO₁₂ cuboctahedron]", "Sr": "6 O at 2.52 Å [SrO₆ octahedron]", "P": "3 O at 1.54 Å and 1 P at 2.20 Å", "O": "1 P at 1.54 Å, 1 Sr at 2.52 Å and 4 Cs (2 at 3.14, 1 at 3.38 and 1 at 3.54 Å)"}, "shortest_distances_of_other_pairs_Å": {"Cs–P": 3.57}, "lowest_mixture_of_other_formulas": [{"formula": "Cs2SrP2O7", "space_group": "C2/c", "share_of_atoms": 0.574, "formation_energy_eV_per_atom": -2.721, "structure_is_from": "the Materials Project"}, {"formula": "Cs3PO4", "space_group": "Pnma", "share_of_atoms": 0.191, "formation_energy_eV_per_atom": -2.348, "structure_is_from": "the Materials Project"}, {"formula": "Sr3(PO4)2", "space_group": "R-3m", "share_of_atoms": 0.187, "formation_energy_eV_per_atom": -3.162, "structure_is_from": "the Materials Project"}, {"formula": "Cs3P7", "space_group": "P4_1", "share_of_atoms": 0.048, "formation_energy_eV_per_atom": -0.558, "structure_is_from": "the Materials Project"}], "energy_above_that_mixture_meV_per_atom": 0}, "notes_on_the_results": {"notes": ["Through its 6 O, Sr shares corners with 6 P. Through its 3 O, P shares corners with 3 Sr. That count leaves out Cs.", "The relaxed crystal is itself among the listed phases, one from Alexandria.", "No moments survive from a start with parallel spins.", "The band gap is indirect, from the zone-boundary point k = (0, 0, 1.5) to Γ. The least direct gap lies at Γ. Here k is in the reciprocal axes of the conventional cell."]}, "run_times": {"relaxation_and_ground_state": ["The learned potential PET-MAD, first guess at the structure, which DFT may not use (11 atoms): 16 s on 4 vCPUs (AMD EPYC).", "r²SCAN single point, 2 runs (11 atoms): 7 s (6×6×6 k-mesh) and 8 s (4×4×4 k-mesh, spin-polarised) on 4 vCPUs.", "r²SCAN relaxation (11 atoms, 4×4×4 k-mesh, 6 steps): 10 s on 4 vCPUs (Intel Xeon 6975P-C).", "r²SCAN single point with band energies, 2 runs (11 atoms, 4×4×4 k-mesh): 7 s (bands at 17 k-points) and 19 s (bands at 50 k-points) on 4 vCPUs (Intel Xeon 6975P-C).", "Together these used 4.5 vCPU-minutes."]}}